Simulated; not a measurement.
{"formula": "ZnInGaO4", "space_group": "R3m", "property": "point defect", "of": {"defect": "Mg on In's site"}, "method": {"name": "HSE06 supercell at one k-point, with the atoms relaxed from where r²SCAN left them after a search in PBEsol, and corrected for its size, with r²SCAN's changes of energy in a larger supercell of 175 atoms", "program": "VASP 6.6.1, with our DFT code for the band gap and the permittivities, and pydefect 0.10.1 for the correction", "known_error": "Only two deep acceptors' levels were checked, which were 0.06 and 0.13 eV deeper than measured; it binds localised holes less deeply than our study in r²SCAN, by up to 2 eV in the widest gaps; those tests had no larger supercell and no relaxation in the hybrid."}, "notes": ["Charges from +1 to −1 were calculated, in a supercell of 63 atoms whose images lie 9.9 Å apart. There, at one mean-value k-point, away from Γ, VASP relaxed 14 defect structures with PBEsol, and then, with r²SCAN, the best at each charge that the defect held. A relaxation stops, often at its first step in the second functional, once it is predicted to gain under 4 meV more in the first or 8 meV in the second, and that gain is counted. One that runs out of steps may have up to 50 meV left. The size correction (after Kumagai and Oba) uses a static permittivity of 9.4 to 13.0 by axis.", "This Mg has no valence electron left to give once the defect's charge is −1, so at +1 the further holes are on the host's atoms, some of which may have formed a new bond. Only the nearest neighbours are listed, so longer bonds may be left out.", "The remaining notes are on the crystal's structure and ground state.", "The gap of an oxide of Zn, Cd, In or tetravalent Sn in r²SCAN is often half the real one."], "caution": "Some of these results are doubtful; see the notes after them.", "structure": {"cell": {"a": 3.311, "c": 25.764}, "sites": [["Zn", "3a", 0, 0, 0], ["In", "3a", 0, 0, 0.2157], ["Ga", "3a", 0, 0, 0.4316], ["O", "3a", 0, 0, 0.0977], ["O", "3a", 0, 0, 0.3553], ["O", "3a", 0, 0, 0.5074], ["O", "3a", 0, 0, 0.9235]], "relaxed_in": "r²SCAN", "starting_structure": "a calculated one from the Materials Project"}, "values": {"host_band_gap_eV": 3.03, "stable_charges": null, "transition_levels": [{"charges": "+1/-1", "above_valence_band_eV": null, "below_conduction_band_eV": null}]}, "ground_state": {"method": "r²SCAN", "program": "our DFT code", "energy_above_hull_meV_per_atom": 22, "magnetic_order": "none"}, "notes_on_the_results": {"notes": ["VASP then relaxed the perfect cell and three of the defect's structures in HSE06, on the same lattice. The perfect cell's atoms moved by up to 0.02 Å, which gained 0.02 eV, and the defect's structures were given the same moves beforehand. The valence-band top is the perfect cell's highest level, moved by r²SCAN's step from its k-point to the true top. The gap of 3.03 eV is HSE06's by our DFT code on r²SCAN's structure, plus the 0.02 eV by which relaxing widened it at the cell's k-point.", "With r²SCAN, VASP also relaxed the states that are stable or nearly so in a larger supercell, of 175 atoms whose images lie 12.8 Å apart, and corrected them likewise. That changed their energies by −0.10 eV at +1, +0.08 eV at 0 and 0.00 eV at −1. HSE06 wasn't run in that cell, and its energies at those charges are given the same changes.", "As the Fermi level rises through the gap, the defect's charge seems to go from +1 to −1. (+1/−1) isn't settled: at a charge of 0, the study in r²SCAN, with self-interaction taken out, traps its hole, and the hybrid binds it less than that study does, and by under 0.6 eV if at all, starting from a structure from that study. Whatever that state's energy, the charges +1 and −1 cross 0.44 eV above the valence-band top and 2.59 eV below the conduction-band bottom, so the acceptor level is at least that deep. The charge of +1 may not be stable at all, since the state at a charge of 0 may lie lower.", "Counting from the valence-band top, the study from r²SCAN's energies, in HSE06's gap of 3.01 eV on r²SCAN's structure, has (+1/0) unsettled at 0.04 eV; (0/−1) at 0.61 eV. That study's energy at a charge of 0 isn't plain r²SCAN's, whose self-interaction tends to spread a carrier. The trapped hole's energy is taken from its orbital, as calculated in the same structure without that carrier.", "At a charge of −1, it has 6 O at 2.15 Å, where In had 6 O at 2.18 Å. At a charge of +1, it has 6 O at 2.01 to 2.19 Å, where In had 6 O at 2.18 Å, and 2 O atoms have moved 0.9 to 1.0 Å off their sites.", "The defect's own relaxation in HSE06 gained 0.04 eV at +1 and 0.02 eV at −1. With self-interaction taken out, the study in r²SCAN traps a hole 0.61 eV from the valence-band top, at a charge of 0. Methods can differ by half an eV or more on such a carrier, even on one structure.", "These further numbers aren't settled. A state at a charge of 0 isn't counted, since a carrier is bound less than in r²SCAN with its self-interaction taken out. If it is counted, then by HSE06's own states, at +1, 0 and −1, the metastable (0/−1) lies 0.27 eV above the valence-band top. The energy of so spread a hole depends on the cell. At its one k-point, the perfect crystal's highest filled level lies 0.14 eV below the valence-band top, and the hole gains up to 0.18 eV by exchange with itself.", "HSE06 often makes so wide a gap too narrow, by a few tenths of an eV or, in the widest, by over 2 eV, so levels may lie further from one edge or both than is given, and one just inside the true gap may be missed."]}, "run_times": {"this_property": ["Our DFT code, r²SCAN single point (7 atoms, 121 k-points): 4 s on 4 vCPUs (AMD EPYC).", "Our DFT code, HSE06 single point with band energies (7 atoms, 121 k-points, bands at 3 k-points): 31 s on 16 vCPUs (AMD EPYC).", "Our DFT code, r²SCAN single point with band energies (7 atoms, 432 k-points, bands at 4 k-points): 5 s on 4 vCPUs (AMD EPYC).", "Our DFT code, r²SCAN DFPT Γ-point phonons, permittivity and Born charges with their ground state (7 atoms, 256 k-points, 256-point k-mesh for the density and further k-points of its own for the field's response): 15 s on 16 vCPUs (AMD EPYC).", "pydefect, finite-size charge corrections, 21 runs: 2 to 4 s each on 4 vCPUs (AMD EPYC), summing to 52 s.", "Its runs, timed or not, include those on the perfect crystal, and the semilocal search for the defect's structures."]}}